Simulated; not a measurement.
{"material": "amorphous Al₆₂Lu₃₈ oxide", "nominal_atomic_percent": {"Al": 24.8, "Lu": 15.2, "O": 60.0}, "how_its_cells_were_made": "The learned potential PET-MAD-S 1.6 cooled 6 melts of about 100 atoms (starting temperature 3500 to 4200 K) at 77 to 93 K/ps, with its pressure corrected to DFT's, to 45% of their starting temperature, and then to 300 K in a few ps. VASP, in r²SCAN+rVV10 without spin, then relaxed each glass's atoms and volume at 0 K. Springs kept the hot anions from pairing. So fast a quench leaves more disorder than a real glass has, and the composition may really crystallise or unmix.", "cell": "Number 4 of 6. One cell's values scatter about the glass's.", "atoms_in_the_cell": {"Al": 24, "Lu": 16, "O": 60}, "structure": {"method": "A learned potential's quench, last relaxed in r²SCAN+rVV10 by our DFT code.", "cubic_cell_side_angstrom": 10.838, "positions_angstrom": {"Al": [[6.99, 1.65, 8.99], [6.0, 8.66, 4.91], [3.83, 2.14, 4.87], [3.77, 9.36, 8.57], [0.97, 2.38, 6.08], [2.22, 9.37, 0.34], [6.08, 1.16, 3.38], [5.5, 0.52, 6.33], [2.2, 3.95, 10.71], [6.99, 3.6, 5.27], [9.85, 4.46, 5.64], [7.03, 6.35, 3.61], [9.96, 6.4, 3.04], [10.17, 0.01, 0.72], [6.08, 6.02, 6.7], [10.03, 9.25, 8.91], [1.25, 7.83, 4.41], [1.34, 7.28, 7.6], [1.73, 1.36, 1.56], [0.7, 4.36, 8.2], [7.0, 0.14, 0.77], [9.14, 2.44, 0.06], [3.6, 10.01, 3.3], [8.01, 4.92, 1.05]], "Lu": [[10.67, 6.47, 10.58], [4.03, 6.45, 9.14], [8.66, 9.53, 3.22], [4.77, 3.6, 7.91], [5.38, 8.14, 1.44], [9.06, 0.21, 6.6], [6.6, 9.5, 8.24], [1.51, 4.18, 3.28], [0.87, 0.14, 4.19], [1.32, 1.0, 9.29], [7.97, 4.91, 8.53], [9.27, 2.06, 3.12], [2.56, 6.71, 1.65], [4.22, 5.68, 4.56], [4.9, 3.13, 0.55], [9.25, 7.72, 6.04]], "O": [[8.3, 6.1, 2.39], [9.03, 3.52, 1.45], [2.45, 2.21, 0.17], [3.59, 4.28, 9.7], [5.45, 6.56, 2.89], [0.67, 4.51, 10.01], [9.78, 9.43, 10.61], [4.71, 0.56, 4.42], [4.42, 5.16, 6.54], [10.45, 1.42, 5.49], [8.69, 3.39, 4.82], [0.65, 7.63, 6.03], [10.76, 7.64, 8.66], [0.64, 3.91, 5.27], [8.55, 1.0, 0.96], [2.28, 6.45, 3.85], [6.55, 5.28, 4.9], [10.73, 10.72, 8.16], [10.62, 1.58, 10.62], [5.29, 7.41, 5.87], [5.56, 2.43, 9.54], [9.69, 5.92, 4.71], [7.07, 0.96, 7.37], [7.16, 9.4, 1.5], [5.89, 5.64, 8.53], [10.22, 0.01, 2.57], [2.73, 10.19, 9.69], [5.12, 9.12, 3.48], [0.28, 5.72, 1.91], [3.37, 9.06, 1.65], [6.61, 9.95, 5.9], [6.85, 3.75, 7.02], [10.61, 8.0, 3.34], [6.41, 4.38, 0.93], [9.94, 4.59, 7.42], [7.57, 7.9, 4.32], [2.7, 0.62, 2.79], [4.16, 6.75, 0.36], [2.84, 8.03, 8.01], [4.61, 2.07, 6.46], [2.22, 1.48, 5.32], [8.67, 9.16, 7.76], [1.22, 2.68, 7.82], [0.66, 2.3, 2.65], [2.69, 4.54, 1.44], [5.11, 8.49, 9.36], [8.69, 5.7, 10.46], [4.66, 10.4, 7.54], [7.73, 0.6, 3.65], [9.66, 9.7, 5.14], [7.8, 6.5, 7.03], [5.78, 1.19, 1.61], [8.28, 2.78, 9.43], [6.93, 0.09, 9.85], [1.46, 7.8, 0.22], [3.41, 3.69, 4.1], [2.21, 9.29, 4.25], [1.8, 5.65, 7.91], [1.16, 10.71, 0.74], [6.01, 2.71, 4.16]]}}, "density": {"method": "The volume that VASP's r²SCAN+rVV10 gave after the learned potential's quench.", "known_error": "It was 4% from the measured density (root mean square) in 45 oxide glasses and dense films.", "g_per_cm3": 5.75}, "thermal_conductivity": {"method": "Calculated by the harmonic theory of Allen and Feldman, in r²SCAN+rVV10 without spin, by our plane-wave PAW DFT code. That relaxed the cell's atoms again at its volume, to 0.003 eV/Å, and found its force constants by perturbation theory, at 500 eV and Γ. They were interpolated to 4×4×4 wavevectors, with the long-ranged forces of the Born charges. A mode's diffusivity sums its couplings to the others by the heat flux, and we gave that sum's delta function a Gaussian's standard deviation of 1.3 meV, which is four spacings of the lower half of the modes. The modes have Bose–Einstein statistics, and the structure is frozen at every temperature. Anharmonicity, the long free paths of sound waves, any electrons' heat and a film's interfaces are left out.", "known_error": "It usually reads low, and it failed its check on films. For about 55 bulk oxide glasses at room temperature, it gave a median 0.8 of the measured value, and 0.65 to 1.1 for eight in ten. About a quarter of those were measured as diffusivities, which we multiplied by our own heat capacities. For 19 oxide and nitride films the median was 0.8 too, but that range was 0.5 to 1.6, and it predicted the changes between one laboratory's films no better than assuming none. In–Zn and In–Ga–Zn oxides read 0.45 to 0.75, and no oxide of Hf or Zr could be checked. Other temperatures are nearly unchecked, and the cold values can be much lower still, as Si₃N₄'s was at 100 K.", "cautions": ["Some of these results are doubtful; see the notes after them."], "at_300_k_w_per_m_k": 0.765, "along_x_y_and_z_at_300_k_w_per_m_k": [0.765, 0.775, 0.755], "by_temperature_w_per_m_k": {"100 K": 0.344, "150 K": 0.494, "200 K": 0.611, "250 K": 0.7, "300 K": 0.765, "400 K": 0.85, "500 K": 0.9, "600 K": 0.93}, "notes_on_the_results": {"cautions": ["In this cell, some interpolated modes away from Γ are imaginary, and are left out."]}}, "dielectric_response": {"method": "Perturbation theory in r²SCAN+rVV10 by our DFT code, on a shifted 2×2×2 mesh, with the ions' part from the harmonic modes at Γ. One soft mode can dominate that part in a cell.", "known_error": "These weren't themselves checked against measurements. In 356 oxide cells both constants were a median 2% above those of a method in VASP, whose static constant erred by about 25% against measured oxides. That one was 1.6 to 1.8 times too high for five of nine films with much La or Zr, and only 0.4 to 0.6 of the four highest measured constants, those of Nb₂O₅, SrTa₂O₆, LaLuO₃ and a bismuth borate.", "electronic_dielectric_constant": 3.17, "static_dielectric_constant": 18.1, "mean_born_charges_e": {"Al": 2.67, "Lu": 3.52, "O": -2.01}}, "run_times": ["r²SCAN+rVV10 relaxation, perturbation theory with a field and Allen–Feldman sums in our DFT code (100 atoms): 517 s on 16 vCPUs (AMD EPYC)."]}